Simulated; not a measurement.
{"formula": "Ge", "space_group": "P6_3/mmc", "property": "refractive index and optical absorption", "method": {"name": "r²SCAN by independent particles, moved to HSE06's gap, without excitons, local fields, phonons or spin–orbit coupling", "program": "dft"}, "notes": ["Optical spectrum by independent particles, in the DFT code with r²SCAN, without excitons, local fields, phonons or spin–orbit coupling. Every transition is moved up by 0.29 eV, which makes the least direct gap 0.39 eV, as in HSE06. That is also its band gap."], "caution": "Some of these results are doubtful; see the notes after them.", "values": {"refractive_index_at_589_nm": null, "onset_of_direct_absorption_at_1_per_μm_eV": null}, "structure": {"cell": {"a": 3.996, "c": 6.603}, "sites": [["Ge", "4f", "1/3", "2/3", 0.063]], "relaxed_in": "r²SCAN", "starting_structure": "a calculated one from the Materials Project"}, "ground_state": {"method": "r²SCAN", "program": "dft", "energy_above_hull_meV_per_atom": 16, "magnetic_order": "none"}, "notes_on_the_results": {"notes": ["The unshifted direct gap is under 0.15 eV. The dipoles grow as one over that gap, and a shift doesn't shrink them, so the absorption near the edge can be far too high. So none of the figures in these notes is given as a value.", "The transition across r²SCAN's least direct gap, at Γ, is forbidden or nearly so: its Kane energy 2|p|²/m is under 0.01 eV. The first one at that point whose mean Kane energy is 1 eV or more lies 0.18 eV higher.", "Averaged over polarisations, absorption reaches 1 per μm (10⁴ cm⁻¹) at 0.81 eV, which is 0.42 eV above the band gap of 0.39 eV, and 10 per μm at 2.10 eV. At 589 nm (2.10 eV) it is 10 per μm. Direct absorption that is under 1 per μm, but can still matter in a thick piece, begins at the least direct gap of 0.39 eV.", "Some polarisation reaches 1 per μm at 0.67 eV, and at 0.96 eV all of them do, a spread of 0.30 eV. By axis, it is first reached at 0.67 eV across c and 0.96 eV along c.", "Up to 7 eV, the mean ε₂ has a peak of 34 at 3.8 eV.", "With the ions held, the mean permittivity is 14.59 in the static limit, for a long-wave index of 3.82 and a birefringence of 0.065. At 589 nm the mean refractive index is 4.74 (4.78 across c and 4.66 along c), with a birefringence of 0.125. That photon's energy lies above the direct gap, so the index there is the real part of a complex one, and can change fast with the wavelength. The mean index rises by 0.3333 from 656 to 486 nm, for an Abbe number of 11.2, which doesn't count, since the crystal absorbs at or near those wavelengths.", "Sunlight (AM1.5G) offers 67.0 mA/cm² above the band gap of 0.39 eV, of which a film 500 nm thick on a mirror, with no reflection at its front, absorbs 55.3. With only the radiative loss of a perfect absorber with that gap, the film's efficiency would be 7.3%.", "The shift exceeds the gap that it corrects, so the strength of the absorption near the edge is uncertain.", "The remaining notes are on the crystal's structure and ground state.", "Another structure of this formula, a measured one (COD 9011999) in space group Fd-3m, lies 15 meV per atom below the crystal.", "In r²SCAN, a gap as narrow as this crystal's is often half the real one, or less."], "on_the_method": {"known_error": "Our tests don't cover a spectrum that fails its checks."}}, "run_times": {"this_property": ["HSE06 single point with band energies, 3 runs (4 atoms, 196 k-points): from 17 s to 22 s (both of those: bands at 3 k-points) on 16 vCPUs, summing to 57 s.", "r²SCAN single point with independent-particle optics, 2 runs (4 atoms, 847 k-points): 7 s (1 k-point for the optics, 6 empty bands) and 3.8 min (18 empty bands) on 4 vCPUs (Intel Xeon).", "Together these used 31 vCPU-minutes."]}}